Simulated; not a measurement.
{"formula": "C6H2F4", "space_group": "C2/c", "property": "band gap", "method": {"name": "HSE06, without phonons or spin–orbit coupling, but for the values that name the coupling", "program": "dft", "known_error": "In our tests on crystals of molecules or rare-gas atoms, HSE06's gap was 2 to 4.6 eV narrower than our G₀W₀'s and 3.8 narrower than one measured band gap, though 0.3 above one edge of absorption."}, "notes": ["HSE06's band edges were sought on its k-mesh, at points where the ground state's bands lie at or near their edges, and where its own levels pointed to a narrower gap. So a place that symmetry doesn't fix is usually taken from those bands, and is only rough.", "Coordinates of k are in the reciprocal axes of the conventional cell."], "structure": {"cell": {"a": 18.313, "b": 6.881, "c": 8.834, "beta": 113.84}, "sites": [["C", "8f", 0.0771, 0.2049, 0.2112], ["C", "8f", 0.0946, 0.3909, 0.2771], ["C", "8f", 0.1075, 0.0429, 0.3087], ["C", "8f", 0.1433, 0.4148, 0.4431], ["C", "8f", 0.1565, 0.0671, 0.4757], ["C", "8f", 0.1734, 0.2519, 0.5412], ["H", "8f", 0.0923, 0.1005, 0.7547], ["H", "8f", 0.1814, 0.0565, 0.0555], ["F", "8f", 0.0293, 0.1889, 0.0506], ["F", "8f", 0.064, 0.4539, 0.6822], ["F", "8f", 0.1607, 0.4069, 0.0066], ["F", "8f", 0.2199, 0.2795, 0.7021]], "relaxed_in": "r²SCAN+rVV10", "starting_structure": "a measured one from the Crystallography Open Database"}, "values": {"band_gap_eV": 4.84, "gap_type": "indirect, but nearly direct", "valence_top_at": "near k = (0, 0.53, 0)", "conduction_bottom_at": "zone-boundary point k = (1, 0, 0)", "least_direct_gap_eV": 4.85, "least_direct_gap_at": "near k = (1, 0.33, 0)", "band_gap_with_spin_orbit_eV": 4.85}, "ground_state": {"method": "r²SCAN+rVV10", "program": "dft", "energy_above_hull_meV_per_atom": 332, "band_gap_eV": 4.0, "magnetic_order": "none"}, "notes_on_the_results": {"notes": ["The gap with spin–orbit coupling is HSE06's, plus the 0.01 eV that the coupling adds to the gap in r²SCAN on this structure.", "The remaining notes are on the crystal's structure and ground state.", "Its volume ends 8% smaller than in the measured structure from which it began. The calculation leaves out thermal and zero-point expansion.", "Another structure of this formula, a measured one (COD 7212333) in space group P2_1/c, made of separate C₆H₂F₄ molecules whose atoms are bonded differently, lies 10 meV per atom below the crystal."]}, "run_times": {"this_property": ["HSE06 single point with band energies (48 atoms, 12 k-points, bands at 6 k-points): 34 s on 16 vCPUs (Intel Xeon).", "r²SCAN single point, 2 runs (48 atoms): 15 s (100 k-points) and 34 s (24 k-points) on 16 vCPUs (Intel Xeon).", "r²SCAN single point with band energies, 2 runs (48 atoms, 24 k-points): 18 s (bands at 29 k-points) and 21 s (bands at 63 k-points) on 16 vCPUs (Intel Xeon).", "r²SCAN+SOC single point with band energies (48 atoms, 24 k-points, with a search for the band edges over many further k-points): 27 s on 16 vCPUs (Intel Xeon).", "Together these used 40 vCPU-minutes.", "Of these, the runs added for a study of the band edges with spin–orbit coupling (methods run: r²SCAN, r²SCAN+SOC) used 31 vCPU-minutes.", "A calculation may also rest on runs that weren't added for it."]}}